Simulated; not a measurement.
{"formula": "MgCdGe2As4", "space_group": "I-4", "property": "point defect", "of": {"defect": "In on Cd's site"}, "method": {"name": "DD-RSH-CAM supercell at one k-point, with the atoms held where r²SCAN+rVV10 left them after a search in PBEsol, and corrected for its size", "program": "VASP 6.6.1, with our DFT code for the band gap and the permittivities, and pydefect 0.10.1 for the correction", "known_error": "Seventeen donors' levels were 0.19 eV from measured ones on average, but the six deeper than 0.1 eV were 0.4 off and the worst 1.7."}, "notes": ["Charges from +1 to −3 were calculated, in a supercell of 48 atoms whose images lie 10.9 Å apart. There, at one mean-value k-point, away from Γ, VASP relaxed 22 defect structures with PBEsol, and then, with r²SCAN+rVV10, the best at each charge that the defect held. A relaxation stops, often at its first step in the second functional, once it is predicted to gain under 4 meV more in the first or 8 meV in the second, and that gain is counted. One that runs out of steps may have up to 50 meV left. The size correction (after Kumagai and Oba) uses a static permittivity of 13.7 to 13.9 by axis.", "Only the nearest neighbours are listed, so longer bonds may be left out.", "A shallow level's depth isn't the hybrid's own, since the model takes its mass and permittivity from the study in r²SCAN."], "caution": "Some of these results are doubtful; see the notes after them.", "values": {"host_band_gap_eV": 1.24, "stable_charges": [1, 0], "transition_levels": [{"charges": "+1/0", "above_valence_band_eV": 1.24, "below_conduction_band_eV": 0.0, "kind": "shallow donor"}]}, "structure": {"cell": {"a": 5.949, "c": 11.142}, "sites": [["Mg", "2a", 0, 0, 0], ["Cd", "2c", 0, 0.5, 0.25], ["Ge", "2b", 0, 0, 0.5], ["Ge", "2d", 0, 0.5, 0.75], ["As", "8g", 0.2232, 0.2532, 0.6232]], "relaxed_in": "r²SCAN+rVV10", "starting_structure": "a calculated one from the Open Quantum Materials Database"}, "ground_state": {"method": "r²SCAN+rVV10", "program": "our DFT code", "energy_above_hull_meV_per_atom": 6, "magnetic_order": "none"}, "notes_on_the_results": {"notes": ["VASP then ran DD-RSH-CAM on two of the defect's structures and on the perfect cell, with the atoms held. Those are the states that were stable in r²SCAN or might become so, and the hybrid hasn't tested any other charge. The valence-band top is the perfect cell's highest level, moved by r²SCAN's step from its k-point to the true top, and the gap of 1.2 eV is DD-RSH-CAM's by our DFT code. DD-RSH-CAM's share of exact exchange falls from 100% at short range to 9% at long range, which is the inverse of the crystal's electronic permittivity, and is half way between at 0.4 Å.", "As the Fermi level rises through the gap, the defect's charge goes from +1 to 0. (+1/0) is shallow: no deeper state of its electron was found, and a hydrogen-like model with a calculated band mass of 0.091 free-electron masses binds it by under 0.01 eV. No negative state was found to be stable in the gap.", "Counting from the valence-band top, the study from r²SCAN+rVV10's energies, in HSE06's gap of 1.1 eV, has (+1/0) shallow, under 0.01 eV from the conduction-band bottom by a hydrogen-like model.", "At a charge of +1, it has 4 As at 2.64 Å, where Cd had 4 As at 2.64 Å.", "At a charge of −3 at least one starting structure didn't settle, or rearranged the whole cell, and is left out.", "The remaining notes are on the crystal's structure and ground state.", "At its size, the gap in r²SCAN+rVV10 is typically 20 to 40% too narrow, by our tests, and can be under half the real one."]}, "run_times": {"this_property": ["Our DFT code, r²SCAN DFPT permittivity and Born charges with their ground state (8 atoms, 200 k-points, further k-points of its own for the field's response): 5.0 min on 4 vCPUs (Intel Xeon 6975P-C).", "Our DFT code, RPA@r²SCAN dielectric matrix at one q-point with its ground state (8 atoms, 4 k-points, 823 empty bands, 150 eV screening cutoff): 17 s on 16 vCPUs (AMD EPYC).", "Our DFT code, DD-RSH-CAM single point (8 atoms, 75 k-points): 48 s on 16 vCPUs (AMD EPYC).", "Our DFT code, DD-RSH-CAM's screened stand-in single point with band energies (8 atoms, 75 k-points, bands at 2 k-points): 77 s on 16 vCPUs (AMD EPYC).", "Our DFT code, r²SCAN single point, 2 runs (8 atoms): 10 s (4×4×4 k-mesh) and 13 s (200 k-points) on 4 vCPUs.", "Our DFT code, r²SCAN single point with band energies, 3 runs (8 atoms): from 9 s (128 k-points, bands at 3 k-points) to 23 s (128 k-points, bands at 97 k-points) on 4 vCPUs, summing to 45 s.", "Our DFT code, HSE06 single point with band energies (8 atoms, 75 k-points, bands at 2 k-points): 60 s on 16 vCPUs (AMD EPYC).", "Our DFT code, r²SCAN DFPT Γ-point phonons, permittivity and Born charges with their ground state (8 atoms, 200 k-points, further k-points of its own for the field's response): 2.7 min on 16 vCPUs (AMD EPYC).", "pydefect, finite-size charge corrections, 28 runs: 2 to 3 s each on 4 vCPUs, summing to 77 s.", "Its runs, timed or not, include those on the perfect crystal, and the semilocal search for the defect's structures."]}}